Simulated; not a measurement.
{"material": "amorphous La₀.₇Si₀.₃O₁.₆₅ on Si", "family": "amorphous oxides melted in DFT on cubic channels", "design": {"channel": "Si", "host": "La", "guest": "Si", "share": 0.3, "nitrogen": 0}, "what": "one periodic stack of amorphous La₀.₇Si₀.₃O₁.₆₅ and Si(001), with two interfaces", "formula": "La28O82Si100", "method": "A stack is periodic, with two abrupt interfaces on Si(001), and has no native oxide, interlayer, hydrogen or fixed charge. The insulator has just enough extra anions to take the electrons of the faces' cut bonds. The insulator was first melted and quenched between the faces by the learned potential PET-MAD. It was melted again by Langevin dynamics in r²SCAN (420 eV, Γ point, steps of 3 fs, every mass set to 25 u), for 3.6 ps at 4500 K, and cooled over 8.1 ps. The channel was held as the potential had left it, and its outer three planes were freed below 1100 K. Then r²SCAN relaxed it for up to about eight steps at one k-point, with the channel's inner planes held, and lined up the two sides by the potentials at their atoms. The insulator's edges are medians over 6 cells of the glass alone, which PET-MAD quenched and r²SCAN relaxed. They are from PBE0 with 1/ε∞ of exact exchange, in one snapshot of PET-MAD's zero-point and 300 K vibrations. The channel's edges are HSE06's at r²SCAN's lattice, with the valence edge raised as spin–orbit coupling raises r²SCAN's. The code is our DFT code, but for the channel's lattice and spin–orbit shift and the glass's ε∞, which are VASP's.", "check_against_measurements": {"summary": "This method failed its check, on eight pairs whose measured values were already known, all by internal photoemission in one group. The insulator's conduction edge over the channel's valence edge was 0.46 eV off about its mean miss (root mean square), where 0.35 was asked. The same stacks gave about 0.6 without the DFT melt, and one value for every pair would give 0.22. The edge lay 0.4 eV too low on silicon, on average, with ZrO₂'s 0.9 eV too low, and 0.4 eV too high on Ge and GaAs. Barriers for holes weren't scored. The channel's gap, which the barrier for electrons subtracts, is unchecked, as are the density, the permittivity and the bonds.", "properties": {}}, "caveats": ["The channel's faces keep much of the shape that the potential gave them. In trials, about three quarters of silicon's bonds to the insulator outlasted the DFT melt, and a third of Ge's and GaAs's. A silica-rich glass may melt only in part, as half or more of a silica layer's bonds outlasted it too.", "A stack has a gap if r²SCAN gives it over 0.3 eV at its one k-point. The others are averaged in, and the mean is unsound if they are the majority.", "By our own rule, a cell is partly crystallised if its cations' strongest Bragg peak is over half a perfect crystal's. Glassy ones have 0.15 to 0.4 of it, and some lie between.", "The hybrid's gaps of these glasses can miss those of real films by about 2 eV either way. Silica's is 9.9 eV against a measured 8.9 (Afanas'ev and Stesmans, 2000)."], "against_photoemission": "This very pair wasn't compared. In the check's AlLaO₃ on Si, the insulator's conduction edge over the channel's valence edge is within 0.1 eV of one group's measured value, and the barrier for holes is 0.42 eV above what follows from that group's gap of the insulator. In the check's LaLuO₃ on Si, without the DFT melt, the insulator's conduction edge over the channel's valence edge is 0.12 eV below one group's measured value, and the barrier for holes is 0.21 eV above what follows from that group's gap of the insulator. In the check's LaScO₃ on Si, without the DFT melt, the insulator's conduction edge over the channel's valence edge is 0.18 eV below one group's measured value, and the barrier for holes is within 0.1 eV of what follows from that group's gap of the insulator. This design may miss by another amount.", "this_stack": {"electron_barrier_ev": 2.205, "hole_barrier_ev": 2.719, "r2scan_gap_at_one_k_point_ev": 1.001}, "mean_of_all_stacks": {"electron_barrier_ev": 2.046, "hole_barrier_ev": 2.876, "percent_with_a_gap": 100.0}, "partly_crystallised": false, "strongest_bragg_peak_of_the_cations": 0.187, "mean_atom_of_the_channel_faces": {"bonds_to_insulator_anions": 2.0, "bonds_to_insulator_cations": 0.0, "bonds_along_the_face": 0.0, "share_with_under_four_bonds": 0.0}, "largest_force_left_ev_angstrom": 0.162, "without_the_dft_melt": {"electron_barrier_ev": 2.053, "hole_barrier_ev": 2.866}, "share_of_face_bonds_that_outlasted_the_dft_melt": 0.84, "share_of_insulator_bonds_that_outlasted_it": 0.27, "oxygen_oxygen_bonds": 0, "structure_from_learned_potential": {"lattice_angstrom": [[10.88, 0.0, 0.0], [0.0, 10.88, 0.0], [0.0, 0.0, 31.577]], "sites_fractional": [["Si", 0.9773, 0.9851, 0.4273], ["Si", 0.2773, 0.278, 0.4347], ["Si", 0.9799, 0.4676, 0.4374], ["Si", 0.2703, 0.777, 0.4315], ["Si", 0.475, 0.9832, 0.4288], ["Si", 0.7751, 0.2578, 0.4281], ["Si", 0.4782, 0.4919, 0.4327], ["Si", 0.7701, 0.7658, 0.4296], ["Si", 0.127, 0.3757, 0.3913], ["Si", 0.3729, 0.1314, 0.3884], ["Si", 0.1268, 0.8777, 0.388], ["Si", 0.3712, 0.6283, 0.3885], ["Si", 0.6247, 0.3772, 0.3919], ["Si", 0.8761, 0.1238, 0.383], ["Si", 0.6239, 0.8742, 0.3888], ["Si", 0.8791, 0.6166, 0.3915], ["Si", 0.0063, 0.2525, 0.3445], ["Si", 0.249, 0.0043, 0.3448], ["Si", 0.0012, 0.7467, 0.3463], ["Si", 0.2472, 0.5014, 0.3457], ["Si", 0.5036, 0.2518, 0.3459], ["Si", 0.7458, 0.9982, 0.3437], ["Si", 0.5002, 0.7484, 0.3451], ["Si", 0.7494, 0.4997, 0.3465], ["Si", 0.125, 0.125, 0.3015], ["Si", 0.375, 0.375, 0.3015], ["Si", 0.125, 0.625, 0.3015], ["Si", 0.375, 0.875, 0.3015], ["Si", 0.625, 0.125, 0.3015], ["Si", 0.875, 0.375, 0.3015], ["Si", 0.625, 0.625, 0.3015], ["Si", 0.875, 0.875, 0.3015], ["Si", 0.0, 0.0, 0.2584], ["Si", 0.25, 0.25, 0.2584], ["Si", 0.0, 0.5, 0.2584], ["Si", 0.25, 0.75, 0.2584], ["Si", 0.5, 0.0, 0.2584], ["Si", 0.75, 0.25, 0.2584], ["Si", 0.5, 0.5, 0.2584], ["Si", 0.75, 0.75, 0.2584], ["Si", 0.125, 0.375, 0.2153], ["Si", 0.375, 0.125, 0.2153], ["Si", 0.125, 0.875, 0.2153], ["Si", 0.375, 0.625, 0.2153], ["Si", 0.625, 0.375, 0.2153], ["Si", 0.875, 0.125, 0.2153], ["Si", 0.625, 0.875, 0.2153], ["Si", 0.875, 0.625, 0.2153], ["Si", 0.0, 0.25, 0.1723], ["Si", 0.25, 0.0, 0.1723], ["Si", 0.0, 0.75, 0.1723], ["Si", 0.25, 0.5, 0.1723], ["Si", 0.5, 0.25, 0.1723], ["Si", 0.75, 0.0, 0.1723], ["Si", 0.5, 0.75, 0.1723], ["Si", 0.75, 0.5, 0.1723], ["Si", 0.125, 0.125, 0.1292], ["Si", 0.375, 0.375, 0.1292], ["Si", 0.125, 0.625, 0.1292], ["Si", 0.375, 0.875, 0.1292], ["Si", 0.625, 0.125, 0.1292], ["Si", 0.875, 0.375, 0.1292], ["Si", 0.625, 0.625, 0.1292], ["Si", 0.875, 0.875, 0.1292], ["Si", 0.0014, 0.9993, 0.0858], ["Si", 0.2544, 0.2456, 0.085], ["Si", 0.0002, 0.4992, 0.0875], ["Si", 0.253, 0.7488, 0.087], ["Si", 0.5021, 0.9985, 0.0852], ["Si", 0.752, 0.2471, 0.0864], ["Si", 0.5052, 0.4955, 0.0855], ["Si", 0.7507, 0.7492, 0.0847], ["Si", 0.1241, 0.3724, 0.0454], ["Si", 0.3808, 0.122, 0.0398], ["Si", 0.1331, 0.879, 0.0441], ["Si", 0.3796, 0.622, 0.0445], ["Si", 0.6332, 0.372, 0.0418], ["Si", 0.8724, 0.1187, 0.0427], ["Si", 0.6271, 0.8746, 0.0404], ["Si", 0.8803, 0.6237, 0.0429], ["Si", 0.9874, 0.258, 0.0033], ["Si", 0.2777, 0.9722, 0.9975], ["Si", 0.0247, 0.7387, 0.0033], ["Si", 0.2256, 0.5229, 0.0059], ["Si", 0.5255, 0.2319, 0.9983], ["Si", 0.7306, 0.0205, 0.9958], ["Si", 0.4869, 0.7568, 0.0], ["Si", 0.7838, 0.4738, 0.9999], ["O", 0.9266, 0.9871, 0.7797], ["O", 0.7763, 0.975, 0.9489], ["O", 0.9404, 0.0755, 0.5575], ["O", 0.2079, 0.724, 0.4732], ["Si", 0.0171, 0.173, 0.6915], ["O", 0.8855, 0.4706, 0.8406], ["Si", 0.6371, 0.1079, 0.5001], ["La", 0.9785, 0.9821, 0.621], ["O", 0.901, 0.3487, 0.5674], ["O", 0.2216, 0.6331, 0.8948], ["O", 0.163, 0.3946, 0.8876], ["O", 0.0329, 0.4969, 0.4836], ["O", 0.0496, 0.0267, 0.6942], ["O", 0.0107, 0.1568, 0.8719], ["La", 0.6398, 0.0666, 0.8875], ["O", 0.9209, 0.187, 0.6522], ["La", 0.5566, 0.4757, 0.9112], ["Si", 0.9, 0.6938, 0.6232], ["O", 0.0995, 0.8628, 0.554], ["O", 0.8839, 0.363, 0.9872], ["O", 0.8745, 0.8738, 0.4423], ["O", 0.2134, 0.4494, 0.6269], ["O", 0.1406, 0.3808, 0.7782], ["La", 0.0525, 0.7042, 0.8495], ["Si", 0.4811, 0.2487, 0.6307], ["O", 0.0376, 0.2019, 0.9592], ["O", 0.34, 0.9589, 0.5571], ["Si", 0.1613, 0.5173, 0.9183], ["La", 0.8949, 0.9029, 0.5212], ["Si", 0.5723, 0.394, 0.7691], ["O", 0.7278, 0.3163, 0.8788], ["O", 0.3691, 0.5807, 0.6903], ["O", 0.4359, 0.0527, 0.8797], ["La", 0.1967, 0.6701, 0.6535], ["O", 0.596, 0.347, 0.6331], ["O", 0.072, 0.5063, 0.6978], ["La", 0.0149, 0.2357, 0.5168], ["O", 0.6654, 0.0387, 0.8176], ["O", 0.3749, 0.8813, 0.4447], ["La", 0.4244, 0.095, 0.7998], ["Si", 0.57, 0.7191, 0.8563], ["O", 0.2198, 0.6555, 0.7997], ["O", 0.7409, 0.1729, 0.4704], ["O", 0.6429, 0.4391, 0.8129], ["O", 0.5934, 0.8469, 0.8844], ["O", 0.8003, 0.5918, 0.6401], ["O", 0.3969, 0.3181, 0.5922], ["La", 0.6974, 0.3653, 0.5653], ["O", 0.2527, 0.0803, 0.7566], ["O", 0.3829, 0.382, 0.4487], ["O", 0.9361, 0.6989, 0.7817], ["O", 0.4753, 0.2918, 0.9551], ["Si", 0.2309, 0.877, 0.5786], ["O", 0.4255, 0.3658, 0.8746], ["La", 0.022, 0.8404, 0.7337], ["O", 0.3795, 0.8602, 0.9838], ["Si", 0.5944, 0.8662, 0.7057], ["Si", 0.2626, 0.3838, 0.5843], ["O", 0.625, 0.124, 0.982], ["O", 0.8283, 0.2823, 0.8], ["O", 0.1968, 0.938, 0.625], ["Si", 0.7678, 0.3788, 0.8332], ["O", 0.5418, 0.6952, 0.9579], ["O", 0.8841, 0.8358, 0.8725], ["O", 0.0143, 0.6142, 0.6018], ["La", 0.961, 0.4696, 0.7603], ["O", 0.6884, 0.5415, 0.5335], ["O", 0.5889, 0.7191, 0.7184], ["O", 0.5314, 0.5737, 0.472], ["O", 0.7272, 0.7222, 0.4773], ["O", 0.2266, 0.812, 0.7111], ["O", 0.2312, 0.0092, 0.9502], ["O", 0.9725, 0.7999, 0.9606], ["O", 0.2807, 0.7381, 0.5874], ["O", 0.9591, 0.2311, 0.734], ["O", 0.4718, 0.9308, 0.7286], ["O", 0.5621, 0.7579, 0.8071], ["La", 0.9968, 0.3973, 0.6306], ["O", 0.8492, 0.8052, 0.5922], ["La", 0.77, 0.7438, 0.9298], ["O", 0.0164, 0.5431, 0.9232], ["O", 0.1739, 0.2667, 0.5711], ["La", 0.1451, 0.6276, 0.5311], ["La", 0.759, 0.1303, 0.755], ["O", 0.1355, 0.6391, 0.9946], ["La", 0.5533, 0.9009, 0.5835], ["O", 0.4045, 0.2403, 0.6745], ["La", 0.9427, 0.3438, 0.9052], ["La", 0.2939, 0.4644, 0.8278], ["La", 0.2969, 0.0279, 0.6892], ["La", 0.0174, 0.9892, 0.9157], ["O", 0.5744, 0.2167, 0.5274], ["O", 0.7426, 0.5245, 0.9542], ["O", 0.5198, 0.0531, 0.4731], ["La", 0.2683, 0.3911, 0.7093], ["O", 0.5021, 0.1153, 0.6091], ["O", 0.6851, 0.6348, 0.8719], ["O", 0.2514, 0.4702, 0.9578], ["O", 0.2764, 0.4728, 0.5448], ["O", 0.6919, 0.9996, 0.5291], ["O", 0.0054, 0.0438, 0.4734], ["Si", 0.6211, 0.646, 0.5061], ["La", 0.3849, 0.7137, 0.7536], ["La", 0.7723, 0.8415, 0.8042], ["O", 0.5574, 0.7462, 0.5358], ["O", 0.5812, 0.8702, 0.6543], ["La", 0.6019, 0.5514, 0.6746], ["O", 0.1425, 0.2405, 0.6774], ["O", 0.8805, 0.3513, 0.4488], ["La", 0.3039, 0.2177, 0.9055], ["O", 0.7186, 0.9247, 0.7269], ["O", 0.1587, 0.8793, 0.8735], ["O", 0.9716, 0.773, 0.6615], ["O", 0.6618, 0.4338, 0.7299], ["O", 0.5563, 0.2446, 0.7699], ["La", 0.3609, 0.1605, 0.5353], ["O", 0.2729, 0.2046, 0.833], ["La", 0.3423, 0.8319, 0.9028], ["O", 0.2277, 0.2186, 0.479], ["O", 0.4371, 0.4603, 0.7674], ["O", 0.4464, 0.6485, 0.8706], ["La", 0.0825, 0.1639, 0.8006]]}, "structure_after_r2scan_melt": {"lattice_angstrom": [[10.88, 0.0, 0.0], [0.0, 10.88, 0.0], [0.0, 0.0, 31.577]], "sites_fractional": [["Si", 0.984, 0.9776, 0.4288], ["Si", 0.2766, 0.2643, 0.4351], ["Si", 0.9753, 0.4784, 0.4354], ["Si", 0.2633, 0.7743, 0.427], ["Si", 0.4849, 0.9715, 0.4267], ["Si", 0.7774, 0.2597, 0.4311], ["Si", 0.4863, 0.4711, 0.4314], ["Si", 0.7756, 0.7584, 0.4287], ["Si", 0.1244, 0.3693, 0.3924], ["Si", 0.3832, 0.1287, 0.3891], ["Si", 0.13, 0.8821, 0.3836], ["Si", 0.3764, 0.6194, 0.3909], ["Si", 0.6257, 0.365, 0.3882], ["Si", 0.8798, 0.1211, 0.3871], ["Si", 0.6279, 0.8661, 0.3874], ["Si", 0.877, 0.6162, 0.3861], ["Si", 0.0033, 0.2505, 0.3456], ["Si", 0.2555, 0.0099, 0.3445], ["Si", 0.0025, 0.7501, 0.3439], ["Si", 0.2452, 0.4955, 0.3462], ["Si", 0.5036, 0.2498, 0.3436], ["Si", 0.7475, 0.9992, 0.3446], ["Si", 0.4966, 0.7469, 0.345], ["Si", 0.7457, 0.496, 0.3451], ["Si", 0.125, 0.125, 0.3015], ["Si", 0.375, 0.375, 0.3015], ["Si", 0.125, 0.625, 0.3015], ["Si", 0.375, 0.875, 0.3015], ["Si", 0.625, 0.125, 0.3015], ["Si", 0.875, 0.375, 0.3015], ["Si", 0.625, 0.625, 0.3015], ["Si", 0.875, 0.875, 0.3015], ["Si", 0.0, 0.0, 0.2584], ["Si", 0.25, 0.25, 0.2584], ["Si", 0.0, 0.5, 0.2584], ["Si", 0.25, 0.75, 0.2584], ["Si", 0.5, 0.0, 0.2584], ["Si", 0.75, 0.25, 0.2584], ["Si", 0.5, 0.5, 0.2584], ["Si", 0.75, 0.75, 0.2584], ["Si", 0.125, 0.375, 0.2153], ["Si", 0.375, 0.125, 0.2153], ["Si", 0.125, 0.875, 0.2153], ["Si", 0.375, 0.625, 0.2153], ["Si", 0.625, 0.375, 0.2153], ["Si", 0.875, 0.125, 0.2153], ["Si", 0.625, 0.875, 0.2153], ["Si", 0.875, 0.625, 0.2153], ["Si", 0.0, 0.25, 0.1723], ["Si", 0.25, 0.0, 0.1723], ["Si", 0.0, 0.75, 0.1723], ["Si", 0.25, 0.5, 0.1723], ["Si", 0.5, 0.25, 0.1723], ["Si", 0.75, 0.0, 0.1723], ["Si", 0.5, 0.75, 0.1723], ["Si", 0.75, 0.5, 0.1723], ["Si", 0.125, 0.125, 0.1292], ["Si", 0.375, 0.375, 0.1292], ["Si", 0.125, 0.625, 0.1292], ["Si", 0.375, 0.875, 0.1292], ["Si", 0.625, 0.125, 0.1292], ["Si", 0.875, 0.375, 0.1292], ["Si", 0.625, 0.625, 0.1292], ["Si", 0.875, 0.875, 0.1292], ["Si", 0.0034, 0.9971, 0.086], ["Si", 0.2519, 0.2499, 0.0848], ["Si", 0.9985, 0.5011, 0.0866], ["Si", 0.2548, 0.7435, 0.0865], ["Si", 0.5012, 0.0008, 0.0857], ["Si", 0.753, 0.2488, 0.0874], ["Si", 0.5015, 0.4966, 0.0862], ["Si", 0.75, 0.7508, 0.0851], ["Si", 0.124, 0.377, 0.0435], ["Si", 0.3851, 0.1278, 0.0422], ["Si", 0.1302, 0.8746, 0.0428], ["Si", 0.3806, 0.6212, 0.0404], ["Si", 0.6367, 0.3768, 0.0467], ["Si", 0.8797, 0.1257, 0.0422], ["Si", 0.6259, 0.8773, 0.042], ["Si", 0.8765, 0.6218, 0.0424], ["Si", 0.9809, 0.2748, 0.9995], ["Si", 0.2795, 0.9785, 0.0025], ["Si", 0.0213, 0.725, 0.0011], ["Si", 0.2287, 0.5144, 0.9996], ["Si", 0.536, 0.2395, 0.0021], ["Si", 0.7339, 0.0229, 0.9998], ["Si", 0.4868, 0.7685, 0.9987], ["Si", 0.7718, 0.4764, 0.9996], ["O", 0.1732, 0.1841, 0.8637], ["O", 0.783, 0.9618, 0.9548], ["O", 0.8394, 0.8601, 0.5498], ["O", 0.458, 0.4571, 0.5582], ["Si", 0.6532, 0.9479, 0.7338], ["O", 0.7844, 0.3241, 0.7602], ["Si", 0.5327, 0.0855, 0.517], ["La", 0.8248, 0.8743, 0.6276], ["O", 0.2469, 0.4399, 0.5957], ["O", 0.414, 0.1495, 0.8008], ["O", 0.1307, 0.4561, 0.8623], ["O", 0.3753, 0.3757, 0.4461], ["O", 0.6249, 0.8894, 0.6882], ["O", 0.4642, 0.0685, 0.9058], ["La", 0.0651, 0.0339, 0.8252], ["O", 0.7447, 0.3751, 0.6648], ["La", 0.4797, 0.5128, 0.9179], ["Si", 0.0269, 0.9291, 0.721], ["O", 0.3094, 0.6663, 0.5676], ["O", 0.8761, 0.3754, 0.9824], ["O", 0.8894, 0.8582, 0.4347], ["O", 0.0035, 0.5348, 0.4813], ["O", 0.7367, 0.0653, 0.6363], ["La", 0.8782, 0.6743, 0.7405], ["Si", 0.0857, 0.1583, 0.6126], ["O", 0.0397, 0.2203, 0.9557], ["O", 0.9224, 0.856, 0.6943], ["Si", 0.4072, 0.0044, 0.7929], ["La", 0.6404, 0.8159, 0.533], ["Si", 0.4426, 0.5203, 0.7589], ["O", 0.9576, 0.2311, 0.8137], ["O", 0.4772, 0.4753, 0.7112], ["O", 0.9235, 0.0815, 0.8842], ["La", 0.521, 0.6985, 0.6776], ["O", 0.0985, 0.1978, 0.5618], ["O", 0.0275, 0.0771, 0.7186], ["La", 0.2246, 0.9795, 0.502], ["O", 0.6786, 0.8653, 0.8772], ["O", 0.3719, 0.8775, 0.4419], ["La", 0.5832, 0.2384, 0.7585], ["Si", 0.7961, 0.548, 0.8522], ["O", 0.3945, 0.3642, 0.8774], ["O", 0.7393, 0.2015, 0.477], ["O", 0.5154, 0.9765, 0.7565], ["O", 0.8154, 0.3976, 0.8447], ["O", 0.372, 0.8746, 0.6555], ["O", 0.4856, 0.6652, 0.7626], ["La", 0.8705, 0.1091, 0.5396], ["O", 0.2711, 0.974, 0.7747], ["O", 0.5649, 0.5161, 0.4715], ["O", 0.3382, 0.6712, 0.8902], ["O", 0.4891, 0.3127, 0.9612], ["Si", 0.1735, 0.7259, 0.579], ["O", 0.8994, 0.5954, 0.8864], ["La", 0.6727, 0.0701, 0.8893], ["O", 0.3755, 0.8678, 0.9868], ["Si", 0.2483, 0.8045, 0.6686], ["Si", 0.8159, 0.5096, 0.6593], ["O", 0.6374, 0.1328, 0.9844], ["O", 0.7085, 0.1914, 0.8253], ["O", 0.1493, 0.8513, 0.5531], ["Si", 0.8179, 0.2826, 0.8074], ["O", 0.5373, 0.7314, 0.952], ["O", 0.1653, 0.891, 0.7004], ["O", 0.4383, 0.5638, 0.6298], ["La", 0.858, 0.1829, 0.6799], ["O", 0.2832, 0.6883, 0.6983], ["O", 0.4732, 0.1902, 0.6923], ["O", 0.6202, 0.8247, 0.6021], ["O", 0.7543, 0.7187, 0.4777], ["O", 0.1335, 0.8882, 0.8806], ["O", 0.2294, 0.0214, 0.9561], ["O", 0.9706, 0.7739, 0.9545], ["O", 0.0636, 0.6359, 0.5654], ["O", 0.7242, 0.0788, 0.7306], ["O", 0.0805, 0.6206, 0.7512], ["O", 0.7972, 0.6211, 0.8077], ["La", 0.6506, 0.3782, 0.5193], ["O", 0.2202, 0.1307, 0.6312], ["La", 0.7546, 0.7329, 0.9299], ["O", 0.2934, 0.5277, 0.7685], ["O", 0.8449, 0.5349, 0.6101], ["La", 0.9787, 0.742, 0.5058], ["La", 0.5291, 0.3628, 0.6488], ["O", 0.1244, 0.6228, 0.986], ["La", 0.528, 0.0214, 0.6271], ["O", 0.0272, 0.2812, 0.6381], ["La", 0.1333, 0.6236, 0.9001], ["La", 0.6102, 0.7527, 0.818], ["La", 0.2649, 0.1248, 0.7062], ["La", 0.997, 0.305, 0.8843], ["O", 0.6518, 0.0443, 0.5445], ["O", 0.6982, 0.5348, 0.9606], ["O", 0.5492, 0.004, 0.4728], ["La", 0.0013, 0.4252, 0.5776], ["O", 0.2108, 0.302, 0.7375], ["O", 0.6606, 0.5846, 0.8721], ["O", 0.2699, 0.466, 0.9535], ["O", 0.9426, 0.5098, 0.687], ["O", 0.4093, 0.0291, 0.5405], ["O", 0.1812, 0.767, 0.4693], ["Si", 0.3613, 0.5348, 0.5866], ["La", 0.018, 0.9903, 0.936], ["La", 0.2836, 0.3426, 0.8143], ["O", 0.5067, 0.2285, 0.51], ["O", 0.7201, 0.8477, 0.7642], ["La", 0.1572, 0.4802, 0.7044], ["O", 0.0118, 0.006, 0.4796], ["O", 0.8696, 0.3732, 0.4441], ["La", 0.3211, 0.2222, 0.9226], ["O", 0.8323, 0.3092, 0.5527], ["O", 0.0311, 0.8716, 0.7686], ["O", 0.1653, 0.7511, 0.6301], ["O", 0.4926, 0.42, 0.7923], ["O", 0.7315, 0.6207, 0.6813], ["La", 0.3281, 0.2616, 0.5559], ["O", 0.974, 0.0565, 0.616], ["La", 0.356, 0.8855, 0.9016], ["O", 0.2404, 0.1927, 0.4781], ["O", 0.4824, 0.2184, 0.6012], ["O", 0.4327, 0.9031, 0.8296], ["La", 0.2329, 0.7434, 0.7695]]}, "structure_after_r2scan": {"lattice_angstrom": [[10.88, 0.0, 0.0], [0.0, 10.88, 0.0], [0.0, 0.0, 31.577]], "sites_fractional": [["Si", 0.9756, 0.9825, 0.428], ["Si", 0.274, 0.2672, 0.4357], ["Si", 0.9705, 0.4815, 0.4354], ["Si", 0.2556, 0.7747, 0.4266], ["Si", 0.4778, 0.9743, 0.4275], ["Si", 0.7671, 0.2656, 0.4316], ["Si", 0.4838, 0.4747, 0.433], ["Si", 0.7668, 0.7639, 0.429], ["Si", 0.1232, 0.3742, 0.3941], ["Si", 0.3765, 0.1293, 0.3889], ["Si", 0.123, 0.8831, 0.3834], ["Si", 0.3732, 0.6216, 0.3917], ["Si", 0.6216, 0.3707, 0.3884], ["Si", 0.8714, 0.1275, 0.3873], ["Si", 0.622, 0.8693, 0.3872], ["Si", 0.8729, 0.6198, 0.3877], ["Si", 0.0033, 0.2517, 0.3461], ["Si", 0.253, 0.0062, 0.3435], ["Si", 0.9976, 0.7475, 0.3442], ["Si", 0.2463, 0.4979, 0.3472], ["Si", 0.5016, 0.2484, 0.3441], ["Si", 0.7474, 0.9995, 0.3448], ["Si", 0.4955, 0.744, 0.3451], ["Si", 0.7462, 0.4971, 0.3448], ["Si", 0.125, 0.125, 0.3015], ["Si", 0.375, 0.375, 0.3015], ["Si", 0.125, 0.625, 0.3015], ["Si", 0.375, 0.875, 0.3015], ["Si", 0.625, 0.125, 0.3015], ["Si", 0.875, 0.375, 0.3015], ["Si", 0.625, 0.625, 0.3015], ["Si", 0.875, 0.875, 0.3015], ["Si", 0.0, 0.0, 0.2584], ["Si", 0.25, 0.25, 0.2584], ["Si", 0.0, 0.5, 0.2584], ["Si", 0.25, 0.75, 0.2584], ["Si", 0.5, 0.0, 0.2584], ["Si", 0.75, 0.25, 0.2584], ["Si", 0.5, 0.5, 0.2584], ["Si", 0.75, 0.75, 0.2584], ["Si", 0.125, 0.375, 0.2153], ["Si", 0.375, 0.125, 0.2153], ["Si", 0.125, 0.875, 0.2153], ["Si", 0.375, 0.625, 0.2153], ["Si", 0.625, 0.375, 0.2153], ["Si", 0.875, 0.125, 0.2153], ["Si", 0.625, 0.875, 0.2153], ["Si", 0.875, 0.625, 0.2153], ["Si", 0.0, 0.25, 0.1723], ["Si", 0.25, 0.0, 0.1723], ["Si", 0.0, 0.75, 0.1723], ["Si", 0.25, 0.5, 0.1723], ["Si", 0.5, 0.25, 0.1723], ["Si", 0.75, 0.0, 0.1723], ["Si", 0.5, 0.75, 0.1723], ["Si", 0.75, 0.5, 0.1723], ["Si", 0.125, 0.125, 0.1292], ["Si", 0.375, 0.375, 0.1292], ["Si", 0.125, 0.625, 0.1292], ["Si", 0.375, 0.875, 0.1292], ["Si", 0.625, 0.125, 0.1292], ["Si", 0.875, 0.375, 0.1292], ["Si", 0.625, 0.625, 0.1292], ["Si", 0.875, 0.875, 0.1292], ["Si", 0.9997, 0.0002, 0.085], ["Si", 0.2507, 0.2504, 0.0846], ["Si", 0.9994, 0.5005, 0.087], ["Si", 0.2519, 0.7477, 0.0857], ["Si", 0.4991, 0.0022, 0.086], ["Si", 0.7534, 0.2476, 0.0871], ["Si", 0.5011, 0.4992, 0.085], ["Si", 0.7505, 0.7502, 0.0849], ["Si", 0.122, 0.3776, 0.043], ["Si", 0.3827, 0.1321, 0.0405], ["Si", 0.1256, 0.8738, 0.0425], ["Si", 0.3752, 0.622, 0.0406], ["Si", 0.6343, 0.3747, 0.0446], ["Si", 0.8766, 0.1276, 0.0413], ["Si", 0.6238, 0.8774, 0.0424], ["Si", 0.8753, 0.621, 0.0423], ["Si", 0.9802, 0.2769, 0.9986], ["Si", 0.2737, 0.9825, 0.0023], ["Si", 0.0208, 0.7246, 0.0005], ["Si", 0.2274, 0.5149, 0.9986], ["Si", 0.5352, 0.2409, 0.9986], ["Si", 0.7285, 0.0226, 0.9999], ["Si", 0.4801, 0.7714, 0.9997], ["Si", 0.7691, 0.4779, 0.9985], ["O", 0.158, 0.2018, 0.8641], ["O", 0.7795, 0.9637, 0.9557], ["O", 0.8302, 0.8773, 0.5483], ["O", 0.4009, 0.4645, 0.5482], ["Si", 0.6431, 0.9637, 0.7371], ["O", 0.7673, 0.3334, 0.7619], ["Si", 0.5163, 0.0919, 0.5182], ["La", 0.828, 0.9038, 0.6256], ["O", 0.2551, 0.4576, 0.6137], ["O", 0.3952, 0.1626, 0.8072], ["O", 0.113, 0.4684, 0.8631], ["O", 0.3705, 0.38, 0.4454], ["O", 0.5897, 0.9163, 0.6928], ["O", 0.4556, 0.0748, 0.9053], ["La", 0.0454, 0.0499, 0.8262], ["O", 0.7141, 0.3949, 0.6678], ["La", 0.4678, 0.5218, 0.9169], ["Si", 0.0132, 0.9502, 0.7206], ["O", 0.2865, 0.6777, 0.5734], ["O", 0.8758, 0.378, 0.9808], ["O", 0.8808, 0.8656, 0.436], ["O", 0.996, 0.542, 0.4811], ["O", 0.7332, 0.0869, 0.6414], ["La", 0.8621, 0.6891, 0.737], ["Si", 0.0645, 0.1781, 0.6092], ["O", 0.0422, 0.2222, 0.9556], ["O", 0.9083, 0.8759, 0.6955], ["Si", 0.3901, 0.019, 0.7943], ["La", 0.6348, 0.8294, 0.5361], ["Si", 0.4168, 0.5452, 0.7549], ["O", 0.9417, 0.2446, 0.8155], ["O", 0.4189, 0.5141, 0.7046], ["O", 0.9111, 0.0859, 0.8841], ["La", 0.5078, 0.7255, 0.6714], ["O", 0.0749, 0.2361, 0.5605], ["O", 0.0108, 0.0978, 0.7189], ["La", 0.222, 0.9796, 0.4994], ["O", 0.6531, 0.8776, 0.8774], ["O", 0.3628, 0.8802, 0.4421], ["La", 0.5627, 0.241, 0.7639], ["Si", 0.7791, 0.5663, 0.8494], ["O", 0.3818, 0.3767, 0.8754], ["O", 0.729, 0.2084, 0.4767], ["O", 0.5236, 0.9953, 0.7697], ["O", 0.8043, 0.4175, 0.8439], ["O", 0.3511, 0.9042, 0.6495], ["O", 0.4721, 0.6847, 0.7598], ["La", 0.8613, 0.1219, 0.5332], ["O", 0.2703, 0.0005, 0.7646], ["O", 0.5645, 0.5111, 0.4736], ["O", 0.3206, 0.6773, 0.8931], ["O", 0.4923, 0.3136, 0.9569], ["Si", 0.1512, 0.7395, 0.5796], ["O", 0.8809, 0.6196, 0.8827], ["La", 0.6631, 0.0805, 0.8917], ["O", 0.3718, 0.8735, 0.9876], ["Si", 0.23, 0.833, 0.6643], ["Si", 0.7879, 0.5249, 0.6574], ["O", 0.6336, 0.1318, 0.9824], ["O", 0.6975, 0.2066, 0.8292], ["O", 0.1319, 0.858, 0.5495], ["Si", 0.8032, 0.2973, 0.8094], ["O", 0.5272, 0.7341, 0.9526], ["O", 0.1478, 0.9168, 0.6971], ["O", 0.4697, 0.5808, 0.6168], ["La", 0.8384, 0.2176, 0.6881], ["O", 0.2758, 0.7171, 0.6929], ["O", 0.4566, 0.2023, 0.6947], ["O", 0.6186, 0.8477, 0.6067], ["O", 0.7421, 0.7278, 0.4782], ["O", 0.1212, 0.891, 0.8815], ["O", 0.2256, 0.0266, 0.9557], ["O", 0.9666, 0.7738, 0.9552], ["O", 0.0418, 0.6455, 0.5673], ["O", 0.7128, 0.0935, 0.7344], ["O", 0.0654, 0.6516, 0.7419], ["O", 0.7779, 0.6366, 0.8045], ["La", 0.62, 0.3849, 0.5287], ["O", 0.2043, 0.1561, 0.6258], ["La", 0.7415, 0.7407, 0.9288], ["O", 0.274, 0.557, 0.7717], ["O", 0.7977, 0.5405, 0.6065], ["La", 0.9711, 0.7487, 0.5038], ["La", 0.5008, 0.3797, 0.6532], ["O", 0.1255, 0.6235, 0.9829], ["La", 0.5261, 0.0477, 0.6284], ["O", 0.9997, 0.2874, 0.6377], ["La", 0.1122, 0.6498, 0.8974], ["La", 0.5931, 0.7714, 0.8155], ["La", 0.2422, 0.1478, 0.7019], ["La", 0.9857, 0.3196, 0.8862], ["O", 0.6362, 0.0556, 0.5461], ["O", 0.6994, 0.5398, 0.9591], ["O", 0.5335, 0.0052, 0.475], ["La", 0.9666, 0.4381, 0.5786], ["O", 0.1966, 0.3274, 0.7333], ["O", 0.6441, 0.6023, 0.8704], ["O", 0.2724, 0.4556, 0.9547], ["O", 0.9241, 0.5226, 0.6802], ["O", 0.394, 0.0382, 0.5425], ["O", 0.1755, 0.7668, 0.4698], ["Si", 0.3506, 0.5467, 0.5875], ["La", 0.0098, 0.9936, 0.9372], ["La", 0.262, 0.3653, 0.8153], ["O", 0.4895, 0.2333, 0.5089], ["O", 0.7145, 0.8553, 0.7624], ["La", 0.1526, 0.5056, 0.6982], ["O", 0.0113, 0.0166, 0.4772], ["O", 0.8681, 0.3731, 0.4426], ["La", 0.3118, 0.2301, 0.9211], ["O", 0.8149, 0.3179, 0.5515], ["O", 0.0242, 0.8978, 0.769], ["O", 0.1346, 0.7815, 0.629], ["O", 0.4728, 0.4337, 0.7826], ["O", 0.7135, 0.6398, 0.68], ["La", 0.3062, 0.2702, 0.5574], ["O", 0.9717, 0.0621, 0.6046], ["La", 0.3517, 0.889, 0.9022], ["O", 0.2371, 0.1971, 0.4792], ["O", 0.4832, 0.2474, 0.5988], ["O", 0.3883, 0.9041, 0.8277], ["La", 0.2206, 0.7717, 0.765]]}, "definitions": "The barrier for holes is the channel's valence edge less the insulator's, and that for electrons is the insulator's conduction edge less the channel's. By our own rule, the glass's valence edge passes over one filled level for every 20 anions, which in oxides usually puts it 0.2 to 0.7 eV under the highest, and with nitrogen can put it further. Its conduction edge passes over up to as many empty levels that are spread over fewer than ten atoms.", "run_times": ["r²SCAN and HSE06 on the channel's crystal in our DFT code (8 atoms): 26 s on 16 vCPUs (Intel Xeon).", "melt, quench and vibrations of the glass with PET-MAD, 6 runs (98 atoms): 1,743 to 2,119 s each on 4 vCPUs (AMD EPYC).", "r²SCAN relaxation of the glass in our DFT code, 6 runs (98 atoms): 202 to 848 s each on 16 vCPUs (AMD EPYC, Intel Xeon).", "levels of the glass in our DFT code, once with HSE06 and twice with dielectric-dependent PBE0, 6 runs (98 atoms): 207 to 514 s each on 16 vCPUs (AMD EPYC).", "melt and quench of the insulator on the channel with PET-MAD, 4 runs (210 atoms): 507 to 1,157 s each on 16 vCPUs (AMD EPYC, Intel Xeon).", "r²SCAN dynamics of the stack in our DFT code, 156 runs (210 atoms): 509 to 2,394 s each on 16 vCPUs (AMD EPYC, Intel Xeon).", "r²SCAN relaxation of the stack in our DFT code, 8 runs (210 atoms): 143 to 236 s each on 16 vCPUs (AMD EPYC)."]}